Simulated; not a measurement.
{"formula": "K2Ge3As3", "space_group": "Pnnm", "property": "refractive index and optical absorption", "method": {"name": "r²SCAN+rVV10 by independent particles, moved to HSE06's gap, without excitons, local fields, phonons or spin–orbit coupling", "program": "dft", "known_error": "In our tests on 54 crystals with direct gaps over 1.2 eV, it missed the refractive index measured below the gap by 3% on average, while Abbe numbers were about a quarter too high, and absorption near the edge was often only half the measured."}, "notes": ["The onsets share the error of HSE06's gap. In our tests on 150 semiconductors to which it gave 1 to 4 eV, HSE06 missed the measured gap by 0.3 eV on average, and was up to about 1 eV too narrow in ionic ones.", "Coordinates of k are in the reciprocal axes of the conventional cell.", "The remaining notes are on the crystal's structure and ground state.", "The gap in r²SCAN+rVV10 is typically 20 to 30% too narrow, by our tests."], "caution": "Some of these results are doubtful; see the notes after them.", "structure": {"cell": {"a": 13.961, "b": 16.365, "c": 3.786}, "sites": [["K", "4g", 0.0933, 0.098, 0], ["K", "4g", 0.375, 0.2172, 0], ["Ge", "4g", 0.0796, 0.4686, 0], ["Ge", "4g", 0.2157, 0.8994, 0], ["Ge", "4g", 0.3236, 0.7764, 0], ["As", "4g", 0.0711, 0.3176, 0], ["As", "4g", 0.3268, 0.0179, 0], ["As", "4g", 0.3906, 0.4193, 0]], "relaxed_in": "r²SCAN+rVV10", "starting_structure": "a measured one from the Crystallography Open Database"}, "values": {"refractive_index_at_long_wavelengths": 2.96, "electronic_permittivity": 8.75, "refractive_index_at_589_nm": 3.64, "refractive_index_at_589_nm_by_polarisation": {"along a": 3.86, "along b": 3.28, "along c": 3.76}, "birefringence_at_long_wavelengths": 0.343, "birefringence_at_589_nm": 0.586, "abbe_number": null, "onset_of_direct_absorption_at_1_per_μm_eV": 1.89, "onset_above_band_gap_eV": 0.08, "onset_of_direct_absorption_at_10_per_μm_eV": 2.4, "direct_absorption_at_589_nm_per_μm": 4.2, "efficiency_of_an_ideal_solar_cell_0.5_μm_thick_by_direct_absorption_percent": 23.7}, "ground_state": {"method": "r²SCAN+rVV10", "program": "dft", "energy_above_hull_meV_per_atom": 0, "magnetic_order": "none"}, "notes_on_the_results": {"notes": ["Every transition is moved up by 0.34 eV, which makes the least direct gap 1.84 eV, as in HSE06. The band gap in HSE06 is 1.81 eV, and without phonons nothing is absorbed between the two.", "The transition across r²SCAN+rVV10's least direct gap, at a point near k = (0.33, 0, 0), is weak: its Kane energy 2|p|²/m is 0.02 eV, as a mean over polarisations (0.06 along a, 0.00 along b and 0.00 along c). The first transition at that point whose mean Kane energy is 1 eV or more lies 0.39 eV higher.", "Some polarisation reaches 1 per μm at 1.87 eV, and at 2.10 eV all of them do, a spread of 0.23 eV. By axis, it is first reached at 1.88 eV along a, 1.87 eV along b and 2.10 eV along c.", "Up to 9 eV, the mean ε₂, smoothed by 0.1 eV, has peaks of 11 at 3.6 eV, 15 at 4.5 eV and 12 at 5.5 eV.", "Light of 589 nm lies above the direct gap, so the index there is the real part of a complex one, which we haven't tested and which can change fast with the wavelength. The mean index rises by 0.4715 from 656 to 486 nm, for an Abbe number of 5.6, which doesn't count, since the crystal absorbs at or near those wavelengths.", "Sunlight (AM1.5G) offers 19.5 mA/cm² above the band gap of 1.81 eV, of which a film 500 nm thick on a mirror, with no reflection at its front, absorbs 17.1. With only the radiative loss of a perfect absorber with that gap, a film's efficiency would be 23.7%."]}, "run_times": {"this_property": ["HSE06 single point with band energies (32 atoms, 10 k-points, bands at 10 k-points): 67 s on 32 vCPUs (AMD EPYC).", "r²SCAN+rVV10 single point with independent-particle optics (32 atoms, 24 k-points, 364 bands, k·p interpolation between the k-points): 98 s on 16 vCPUs (AMD EPYC).", "r²SCAN+rVV10 single point with independent-particle optics (32 atoms, 24 k-points, 1 k-point for the optics, 49 empty bands): 38 s on 16 vCPUs (AMD EPYC).", "Together these used 72 vCPU-minutes."]}}